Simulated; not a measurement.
{"formula": "CdZnCl4", "space_group": "C2/m", "property": "band gap", "method": {"name": "HSE06, without phonons or spin–orbit coupling, but for the values that name the coupling", "program": "dft"}, "notes": ["HSE06's band edges were sought on its k-mesh, at points where the ground state's bands lie at or near their edges, and where its own levels pointed to a narrower gap. So a place that symmetry doesn't fix is usually taken from those bands, and is only rough.", "Coordinates of k are in the reciprocal axes of the conventional cell."], "structure": {"cell": {"a": 13.22, "b": 3.674, "c": 6.416, "beta": 118.45}, "sites": [["Cd", "2a", 0, 0, 0], ["Zn", "2d", 0, 0.5, 0.5], ["Cl", "4i", 0.119, 0, 0.7688], ["Cl", "4i", 0.3787, 0, 0.6928]], "relaxed_in": "r²SCAN+rVV10", "starting_structure": "a calculated one from the Alexandria database"}, "values": {"band_gap_eV": 5.25, "gap_type": "indirect", "valence_top_at": "near k = (0.44, 0.19, −0.18)", "conduction_bottom_at": "Γ", "least_direct_gap_eV": 5.33, "least_direct_gap_at": "Γ", "band_gap_with_spin_orbit_eV": 5.23}, "ground_state": {"method": "r²SCAN+rVV10", "program": "dft", "energy_above_hull_meV_per_atom": 22, "band_gap_eV": 4.43, "magnetic_order": "none"}, "notes_on_the_results": {"notes": ["The gap with spin–orbit coupling is HSE06's, less the 0.02 eV that the coupling takes from the gap in r²SCAN on this structure."], "on_the_method": {"known_error": "In our tests on ten ionic halides to which it gave 4 to 6 eV, HSE06 was 1.1 to 2.6 eV narrower than the measured band gap."}}, "run_times": {"this_property": ["HSE06 single point with band energies (6 atoms, 45 k-points, bands at 7 k-points): 14 s on 16 vCPUs (Intel Xeon).", "r²SCAN single point, 2 runs (6 atoms): 6 s (72 k-points) and 14 s (288 k-points) on 4 vCPUs (Intel Xeon).", "r²SCAN single point with band energies, 2 runs (6 atoms, 72 k-points): 10 s (bands at 48 k-points) and 15 s (bands at 112 k-points) on 4 vCPUs (Intel Xeon).", "r²SCAN+SOC single point with band energies (6 atoms, 72 k-points, with a search for the band edges over many further k-points): 8 s on 16 vCPUs (Intel Xeon).", "Together these used 8.9 vCPU-minutes.", "Of these, the runs added for a study of the band edges with spin–orbit coupling (methods run: r²SCAN, r²SCAN+SOC) used 5.1 vCPU-minutes.", "A calculation may also rest on runs that weren't added for it."]}}